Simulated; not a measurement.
{"material": "amorphous SiO₂/largely crystalline HfO₂ with an oxide layer of 75% Dy and 25% La", "family": "dipole layers between amorphous silica and largely crystalline hafnia", "design": {"dopant": "La", "codopant": "Dy", "share": 75}, "added_cations_1e14_per_cm2": {"Dy": 5.44, "La": 1.81}, "method": "Learned potentials made this structure. NEP89 quenched the two films, and PET-MAD relaxed them, and then, with every mass set to 25 u, melted the middle of the stack at 5000 K, held it at 3200 K for 4.5 ps, cooled it to 1400 K in 9 ps and then to 100 K, and relaxed it. r²SCAN in our DFT code at 500 eV (PAW, Γ point, dipole correction) then relaxed it for up to 12 steps, towards 0.12 eV/Å. Atoms tagged 0 stayed where the potentials put them, and those tagged 2 moved as one body. The undoped stacks' and crystalline oxides' values were calculated beforehand in our DFT code, with the same PAW files. A threshold shift is the vacuum step of a blank, which is the same stack with a layer of HfO₂, less this stack's. The learned potential is poor for open 4f shells, so it melted Y in place of Dy, and only the DFT relaxation tells the two apart. There Dy is trivalent, with its 4f electrons held in the core, so their levels are left out of the gap.", "check_against_measurements": "This method missed its check: for six elements, differences between mean shifts were 0.32 V off, where 0.25 was allowed and predicting no change gives 0.44. That supports a large change's direction, and not its size. The other quantities are unchecked. Measured with Dy alone, in other stacks: about −0.25 V from a 1 nm cap, of which an unknown share reached the interface (Van Elshocht et al., Journal of Vacuum Science and Technology B 27, 209, 2009).", "limits": "There is no silicon channel, gate metal or fixed charge, and the layer was put at the interface by hand. The potentials have no explicit long-range electrostatics. PET-MAD's energies favour large dipoles more than r²SCAN's do, so it probably exaggerates differences between layers. The slab's free faces can set its gap. The melt's height is fixed by an assumed volume for each oxide, which the added thickness mostly repeats.", "note": "This is one small glass. Its step scatters from glass to glass by 0.6 to 1.2 V, depending on the layer, so only the mean of many is a prediction. A state's shares are as our DFT code divides it among the atoms, and another division would give other shares.", "caution": "Some of these results are doubtful; see the notes after them.", "zero_of_the_shifts": "The blank only adds HfO₂ to HfO₂, which should shift nothing, yet its vacuum step lies 0.26 ± 0.05 V from that of the stack with no layer, for an unknown cause. So the zero of these shifts is unsure by about that much, and those from the blank were mostly more negative than the measured ones.", "threshold_shift_of_all_cells_V": {"mean": -0.403, "standard_error": 0.076, "cells": 128, "mean_from_the_stack_with_no_layer": -0.138}, "r2SCAN": {"vacuum_step_hafnia_less_silica_eV": -0.518, "slab_gap_eV": 4.261, "highest_filled_state_shares": {"O": 0.96, "Si": 0.0, "Hf": 0.04, "Dy": 0.0, "La": 0.0}, "lowest_empty_state_shares": {"O": 0.59, "Si": 0.13, "Hf": 0.13, "Dy": 0.12, "La": 0.03}, "threshold_shift_V": -1.042, "largest_force_left_eV_per_angstrom": 0.302, "dopants": {"Dy": {"effective_coordination_number": 4.87, "oxygen_bond_angstrom": 2.236, "share_of_its_oxygens_on_Si": 0.5, "share_of_its_oxygens_on_Hf": 0.41}, "La": {"effective_coordination_number": 6.46, "oxygen_bond_angstrom": 2.474, "share_of_its_oxygens_on_Si": 0.13, "share_of_its_oxygens_on_Hf": 0.8}}, "Si_O_Si_bridges": 43, "oxygens_on_one_Si": 10, "O_O_bonds": 0}, "structure_from_the_learned_potentials": {"cell_angstrom": [10.5, 10.5, 29.0], "elements": "O O Si O O O O Si Si O O Si O O O Si O O Si Si Si O O Si O O O Si O O Si Si O O O O O Si Si O O O Si Si O O Si O O Si O O O O O O O O O Si O Si Si O O O O Si Si O O Si O Hf O Hf O Hf Hf O O Hf Hf O O O O Hf O O O O O O O Hf O Hf O Hf O Hf O O Hf O O Hf O O O Hf O Hf O O O O O Hf O O O Hf O O O O Hf Hf O Hf Hf Hf O O O Hf O O O O O Hf O Dy O O O O La Dy O Dy Dy Dy O O Dy O O O O La", "tags": "01110100010100111001001000001100110001001010111011101010000110101111011111221112112122221122211211111212211122222222111112111212122112122221122211111111111111111111", "positions_angstrom": [[2.293, 9.936, 7.132], [7.499, 0.289, 10.263], [3.33, 7.752, 13.74], [2.338, 5.673, 10.657], [10.026, 10.475, 7.338], [9.96, 9.871, 11.291], [7.614, 9.796, 6.029], [3.198, 8.731, 6.538], [0.568, 2.601, 8.606], [3.857, 3.639, 10.641], [9.346, 1.275, 5.241], [3.76, 0.019, 11.865], [1.461, 1.271, 8.613], [9.196, 4.045, 5.372], [8.944, 1.584, 12.017], [6.671, 5.787, 9.659], [7.702, 9.753, 12.694], [6.15, 9.936, 8.184], [1.002, 10.329, 8.032], [8.752, 5.715, 11.807], [3.392, 6.002, 7.414], [3.493, 7.612, 7.691], [8.009, 6.043, 13.192], [0.441, 7.893, 5.738], [5.853, 1.203, 6.223], [0.282, 7.858, 7.379], [1.754, 5.787, 7.481], [6.083, 5.442, 6.68], [8.028, 6.308, 10.436], [4.841, 0.209, 10.562], [0.398, 6.431, 8.19], [9.341, 2.633, 6.161], [6.606, 4.146, 9.875], [5.356, 5.978, 10.66], [2.081, 8.043, 5.466], [0.166, 2.857, 7.063], [4.703, 9.292, 6.056], [2.85, 4.478, 9.662], [6.062, 10.117, 6.568], [10.09, 9.16, 5.157], [2.484, 6.64, 16.415], [6.029, 2.026, 8.683], [1.181, 7.168, 15.615], [9.2, 10.286, 5.932], [0.993, 9.359, 9.317], [1.549, 3.742, 9.166], [0.989, 9.511, 10.914], [9.614, 5.577, 7.594], [0.642, 3.185, 12.123], [5.357, 4.328, 10.916], [9.885, 2.589, 9.731], [6.267, 6.156, 8.123], [3.218, 6.194, 13.331], [4.55, 5.86, 6.213], [2.198, 0.002, 11.355], [10.116, 6.56, 5.226], [7.469, 5.895, 5.907], [5.995, 3.833, 6.684], [8.076, 2.392, 7.141], [6.093, 0.506, 9.464], [3.898, 1.273, 12.889], [9.087, 5.544, 6.017], [9.765, 2.816, 11.351], [3.85, 4.76, 8.384], [1.439, 8.057, 11.543], [0.082, 6.078, 15.079], [5.532, 3.834, 12.401], [1.054, 6.573, 11.085], [6.465, 2.39, 7.166], [8.741, 4.072, 11.746], [0.205, 6.641, 9.719], [8.488, 0.071, 11.578], [6.661, 4.794, 20.172], [4.756, 1.734, 15.613], [4.834, 0.677, 21.834], [8.326, 1.939, 23.413], [3.185, 0.586, 16.091], [1.459, 5.936, 19.689], [1.293, 1.325, 15.849], [6.572, 3.09, 23.842], [5.084, 10.145, 18.068], [6.612, 8.739, 18.318], [10.072, 4.525, 22.311], [0.157, 2.451, 16.933], [4.834, 5.927, 21.828], [10.079, 0.649, 23.787], [1.323, 0.682, 21.829], [4.828, 7.187, 23.41], [10.282, 2.042, 19.753], [5.011, 4.836, 18.084], [10.082, 8.34, 23.84], [8.33, 8.655, 22.027], [4.831, 8.654, 22.022], [6.695, 9.993, 20.11], [6.532, 7.307, 19.813], [4.827, 1.939, 23.413], [4.612, 3.595, 14.842], [6.617, 3.584, 18.482], [6.208, 0.725, 14.817], [10.046, 8.883, 18.428], [6.388, 2.048, 19.804], [1.324, 1.94, 23.412], [5.101, 7.456, 17.721], [1.323, 3.406, 22.02], [1.326, 7.19, 23.407], [3.088, 10.006, 20.2], [10.006, 10.023, 20.169], [8.308, 0.93, 19.717], [6.583, 0.649, 23.785], [4.826, 3.401, 22.018], [3.076, 5.897, 23.772], [10.079, 9.777, 22.314], [8.322, 5.933, 21.83], [3.075, 4.52, 22.308], [8.324, 3.406, 22.022], [1.318, 5.93, 21.827], [0.25, 8.044, 16.663], [1.772, 2.85, 14.62], [3.137, 4.873, 20.248], [10.014, 3.6, 18.464], [10.326, 7.303, 19.633], [3.076, 8.337, 23.838], [6.685, 5.639, 15.614], [4.734, 0.793, 19.702], [9.957, 4.788, 20.224], [6.577, 5.897, 23.786], [1.013, 4.846, 18.136], [6.576, 8.339, 23.843], [4.729, 6.153, 19.591], [6.582, 9.772, 22.316], [8.334, 0.682, 21.831], [1.477, 0.851, 19.727], [8.343, 6.196, 19.723], [6.575, 4.524, 22.312], [8.288, 2.342, 18.175], [10.074, 3.091, 23.84], [3.076, 0.648, 23.78], [8.328, 7.187, 23.414], [3.075, 3.089, 23.838], [8.33, 4.897, 18.101], [2.96, 7.228, 19.254], [1.329, 8.657, 22.016], [10.073, 5.898, 23.782], [3.08, 9.773, 22.313], [8.669, 3.257, 14.799], [6.232, 9.169, 14.139], [8.395, 10.156, 18.094], [10.379, 5.999, 12.066], [1.885, 8.186, 14.482], [5.858, 2.356, 17.051], [3.175, 8.862, 17.468], [3.292, 3.375, 13.023], [4.52, 7.87, 14.882], [0.014, 4.075, 14.108], [4.556, 5.839, 16.1], [6.921, 4.241, 14.033], [7.305, 8.66, 15.942], [8.373, 7.573, 18.103], [8.445, 6.814, 16.009], [1.133, 10.254, 18.041], [3.975, 9.056, 12.719], [10.308, 0.391, 15.121], [3.109, 1.859, 19.228], [8.385, 1.145, 15.976]]}, "structure_after_r2SCAN": {"cell_angstrom": [10.5, 10.5, 29.0], "elements": "O O Si O O O O Si Si O O Si O O O Si O O Si Si Si O O Si O O O Si O O Si Si O O O O O Si Si O O O Si Si O O Si O O Si O O O O O O O O O Si O Si Si O O O O Si Si O O Si O Hf O Hf O Hf Hf O O Hf Hf O O O O Hf O O O O O O O Hf O Hf O Hf O Hf O O Hf O O Hf O O O Hf O Hf O O O O O Hf O O O Hf O O O O Hf Hf O Hf Hf Hf O O O Hf O O O O O Hf O Dy O O O O La Dy O Dy Dy Dy O O Dy O O O O La", "tags": "01110100010100111001001000001100110001001010111011101010000110101111011111221112112122221122211211111212211122222222111112111212122112122221122211111111111111111111", "positions_angstrom": [[2.293, 9.936, 7.132], [7.689, 0.336, 10.105], [3.755, 7.73, 13.661], [2.396, 5.611, 10.741], [10.026, 10.475, 7.338], [10.196, 10.099, 11.236], [7.614, 9.796, 6.029], [3.198, 8.731, 6.538], [0.568, 2.601, 8.606], [3.977, 3.589, 10.571], [9.346, 1.275, 5.241], [4.003, -0.091, 11.804], [1.461, 1.271, 8.613], [9.196, 4.045, 5.372], [8.893, 1.675, 11.981], [6.778, 5.791, 9.622], [7.926, 9.681, 12.467], [6.15, 9.936, 8.184], [1.002, 10.329, 8.032], [8.831, 5.837, 11.768], [3.392, 6.002, 7.414], [3.493, 7.612, 7.691], [8.048, 6.257, 13.101], [0.441, 7.893, 5.738], [5.853, 1.203, 6.223], [0.282, 7.858, 7.379], [1.754, 5.787, 7.481], [6.083, 5.442, 6.68], [8.113, 6.386, 10.36], [5.036, 0.159, 10.523], [0.398, 6.431, 8.19], [9.341, 2.633, 6.161], [6.781, 4.138, 9.679], [5.491, 5.846, 10.67], [2.081, 8.043, 5.466], [0.166, 2.857, 7.063], [4.703, 9.292, 6.056], [2.895, 4.445, 9.688], [6.062, 10.117, 6.568], [10.09, 9.16, 5.157], [2.834, 6.682, 16.243], [6.029, 2.026, 8.683], [1.542, 7.167, 15.414], [9.2, 10.286, 5.932], [1.084, 9.335, 9.289], [1.598, 3.72, 9.162], [1.166, 9.542, 10.879], [9.614, 5.577, 7.594], [0.609, 3.231, 12.17], [5.545, 4.178, 10.754], [9.906, 2.656, 9.748], [6.267, 6.156, 8.123], [4.017, 6.14, 13.495], [4.55, 5.86, 6.213], [2.441, -0.052, 11.307], [10.116, 6.56, 5.226], [7.469, 5.895, 5.907], [5.995, 3.833, 6.684], [8.076, 2.392, 7.141], [6.217, 0.512, 9.43], [4.207, 1.107, 12.863], [9.087, 5.544, 6.017], [9.749, 2.92, 11.376], [3.85, 4.76, 8.384], [1.544, 8.062, 11.468], [0.413, 6.049, 15.003], [5.843, 3.534, 12.16], [1.122, 6.578, 11.073], [6.465, 2.39, 7.166], [8.723, 4.197, 11.692], [0.272, 6.609, 9.715], [8.652, 0.146, 11.444], [7.234, 4.924, 19.812], [5.154, 1.684, 15.495], [5.38, 0.829, 21.473], [8.872, 2.091, 23.052], [3.576, 0.501, 15.793], [1.989, 6.027, 19.336], [1.666, 1.234, 15.724], [7.118, 3.242, 23.481], [5.602, 10.278, 17.672], [7.091, 8.827, 17.955], [10.618, 4.677, 21.95], [0.469, 2.713, 16.362], [5.379, 6.079, 21.468], [10.625, 0.8, 23.426], [1.868, 0.834, 21.469], [5.374, 7.338, 23.049], [10.854, 2.188, 19.334], [5.469, 4.912, 17.804], [10.627, 8.492, 23.479], [8.875, 8.807, 21.666], [5.376, 8.806, 21.661], [7.2, 10.148, 19.75], [7.066, 7.436, 19.495], [5.372, 2.091, 23.052], [5.032, 3.52, 14.661], [7.112, 3.733, 18.139], [6.578, 0.686, 14.647], [10.52, 9.018, 18.087], [6.904, 2.208, 19.494], [1.869, 2.092, 23.051], [5.568, 7.52, 17.467], [1.868, 3.558, 21.66], [1.871, 7.342, 23.046], [3.625, 10.156, 19.816], [10.552, 10.169, 19.809], [8.803, 1.066, 19.372], [7.128, 0.801, 23.424], [5.371, 3.553, 21.657], [3.621, 6.049, 23.412], [10.624, 9.929, 21.953], [8.867, 6.084, 21.469], [3.62, 4.672, 21.947], [8.869, 3.557, 21.662], [1.863, 6.082, 21.466], [0.749, 8.232, 16.362], [2.26, 2.726, 14.476], [3.665, 4.987, 19.902], [10.518, 3.741, 18.101], [10.873, 7.423, 19.252], [3.622, 8.489, 23.478], [6.992, 5.603, 15.454], [5.284, 0.935, 19.321], [10.47, 4.921, 19.848], [7.122, 6.049, 23.425], [1.61, 4.838, 17.818], [7.122, 8.491, 23.483], [5.243, 6.284, 19.267], [7.127, 9.924, 21.955], [8.88, 0.834, 21.471], [2.029, 1.001, 19.387], [8.87, 6.338, 19.383], [7.12, 4.676, 21.952], [8.785, 2.487, 17.872], [10.619, 3.243, 23.479], [3.622, 0.8, 23.42], [8.873, 7.339, 23.053], [3.621, 3.241, 23.477], [8.849, 5.078, 17.687], [3.466, 7.35, 18.991], [1.874, 8.809, 21.655], [10.618, 6.05, 23.422], [3.625, 9.925, 21.952], [8.88, 3.327, 14.6], [6.582, 9.129, 13.997], [8.884, 10.296, 17.754], [10.442, 6.079, 12.061], [2.195, 7.997, 14.13], [6.324, 2.385, 16.845], [3.658, 8.926, 17.172], [3.681, 3.194, 12.94], [4.767, 8.126, 14.907], [0.412, 3.911, 14.306], [4.877, 5.851, 15.824], [7.162, 4.258, 13.785], [7.649, 8.651, 15.776], [8.887, 7.714, 17.803], [8.763, 6.73, 15.776], [1.565, 10.521, 17.635], [4.281, 8.912, 12.531], [10.693, 0.412, 14.881], [3.644, 1.987, 18.808], [8.727, 1.234, 15.682]]}, "notes_on_the_results": {"known_limit": "Where our DFT code holds a lanthanide's 4f shell in the core, it uses pslibrary's PAW files with an added f projector. That projector was set by agreement with VASP, so a repeat in VASP isn't wholly independent. "}, "run_times": ["melt and quench of 2 cells with the learned potential PET-MAD, 64 runs (164 atoms): 2,496 to 7,906 s each on 4 vCPUs (AMD EPYC, Intel Xeon).", "r²SCAN relaxation in our DFT code, 128 runs (164 atoms): 144 to 1,318 s each on 16 vCPUs (AMD EPYC, Intel Xeon).", "HSE06 single point in our DFT code, 4 runs (164 atoms): 440 to 667 s each on 16 vCPUs (AMD EPYC)."]}